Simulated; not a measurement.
{"material": "amorphous SiO₂/largely crystalline HfO₂ with an oxide layer of 50% Ge and 50% La", "family": "dipole layers between amorphous silica and largely crystalline hafnia", "design": {"dopant": "Ge", "codopant": "La", "share": 50}, "added_cations_1e14_per_cm2": {"Ge": 3.63, "La": 3.63}, "method": "Learned potentials made this structure. NEP89 quenched the two films, and PET-MAD relaxed them, and then, with every mass set to 25 u, melted the middle of the stack at 5000 K, held it at 3200 K for 4.5 ps, cooled it to 1400 K in 9 ps and then to 100 K, and relaxed it. r²SCAN at 500 eV (PAW, Γ point, dipole correction) then relaxed it for up to 12 steps, towards 0.12 eV/Å. Atoms tagged 0 stayed where the potentials put them, and those tagged 2 moved as one body. The undoped stacks' and crystalline oxides' values were calculated beforehand in the DFT code, with the same PAW files. A threshold shift is the vacuum step of a blank, which is the same stack with a layer of HfO₂, less this stack's.", "check_against_measurements": "This method missed its check: for six elements, differences between mean shifts were 0.32 V off, where 0.25 was allowed and predicting no change gives 0.44. That supports a large change's direction, and not its size. The other quantities are unchecked. No measured shift was compared for Ge.", "limits": "There is no silicon channel, gate metal or fixed charge, and the layer was put at the interface by hand. The potentials have no explicit long-range electrostatics. PET-MAD's energies favour large dipoles more than r²SCAN's do, so it probably exaggerates differences between layers. The slab's free faces can set its gap. The melt's height is fixed by an assumed volume for each oxide, which the added thickness mostly repeats.", "note": "This is one small glass. Its step scatters from glass to glass by 0.6 to 1.2 V, depending on the layer, so only the mean of many is a prediction. A state's shares are as the DFT code divides it among the atoms, and another division would give other shares.", "zero_of_the_shifts": "The blank only adds HfO₂ to HfO₂, which should shift nothing, yet its vacuum step lies 0.26 ± 0.05 V from that of the stack with no layer, for an unknown cause. So the zero of these shifts is unsure by about that much, and those from the blank were mostly more negative than the measured ones.", "threshold_shift_of_all_cells_V": {"mean": -0.325, "standard_error": 0.071, "cells": 128, "mean_from_the_stack_with_no_layer": -0.06}, "r2SCAN": {"vacuum_step_hafnia_less_silica_eV": -1.128, "slab_gap_eV": 4.508, "highest_filled_state_shares": {"Si": 0.0, "O": 0.95, "Hf": 0.0, "La": 0.03, "Ge": 0.02}, "lowest_empty_state_shares": {"Si": 0.01, "O": 0.46, "Hf": 0.43, "La": 0.03, "Ge": 0.07}, "threshold_shift_V": -0.138, "largest_force_left_eV_per_angstrom": 0.039, "dopants": {"Ge": {"effective_coordination_number": 4.18, "oxygen_bond_angstrom": 1.769, "share_of_its_oxygens_on_Si": 0.2, "share_of_its_oxygens_on_Hf": 0.47}, "La": {"effective_coordination_number": 5.38, "oxygen_bond_angstrom": 2.418, "share_of_its_oxygens_on_Si": 0.26, "share_of_its_oxygens_on_Hf": 0.63}}, "Si_O_Si_bridges": 44, "oxygens_on_one_Si": 8, "O_O_bonds": 0}, "structure_from_the_learned_potentials": {"cell_angstrom": [10.5, 10.5, 29.0], "elements": "Si O Si O O O O O O Si O O Si O O O Si O O O Si O O O Si O O O O O Si O Si Si Si Si Si Si O O O O O Si Si O O O Si O O Si O Si Si O O Si O Si O O O O Si O O O O O Si O O O O Hf O O O O Hf O O Hf O Hf Hf O O O O O Hf O Hf O Hf O Hf Hf Hf O Hf O Hf O Hf O Hf O O Hf O O Hf O Hf O O O O O O Hf Hf Hf Hf O O O O Hf O O O O O O O O O Hf O O O O O O O La O La O O O O O Ge O La O Ge O Ge Ge La", "tags": "1101011001111011100000001111101011110001110010010010100110011011100100011222211212221212111121121112121222112221121122111211122112222222111122121111111111111111111111", "positions_angstrom": [[8.002, 2.181, 11.893], [3.278, 0.946, 15.504], [9.562, 9.841, 6.447], [0.728, 7.273, 16.242], [8.583, 8.67, 5.839], [8.604, 3.663, 11.803], [0.084, 9.214, 12.088], [3.155, 3.699, 8.003], [9.185, 4.072, 5.743], [5.039, 4.779, 10.54], [0.632, 0.75, 10.599], [9.098, 9.515, 9.894], [5.4, 7.796, 10.725], [2.905, 9.26, 7.735], [2.073, 8.417, 10.53], [5.725, 3.813, 9.449], [3.168, 8.966, 9.355], [1.441, 1.63, 7.438], [7.373, 2.01, 5.922], [2.531, 6.176, 7.452], [7.741, 3.559, 6.374], [5.068, 5.57, 7.732], [2.299, 7.861, 5.512], [6.284, 1.317, 8.194], [9.873, 10.311, 11.09], [8.918, 0.812, 11.949], [6.81, 8.533, 10.545], [4.99, 3.802, 11.811], [4.906, 0.98, 12.18], [8.574, 0.166, 7.464], [4.057, 10.192, 11.669], [7.752, 3.458, 8.029], [1.666, 8.812, 12.133], [6.764, 2.637, 9.06], [4.218, 2.46, 12.296], [7.85, 2.894, 14.728], [7.122, 0.737, 6.937], [2.515, 6.272, 5.835], [0.587, 4.054, 7.458], [3.754, 10.324, 10.057], [7.239, 2.173, 13.383], [3.63, 5.3, 9.912], [2.121, 0.061, 5.534], [1.067, 1.28, 5.869], [0.258, 3.421, 13.782], [4.037, 5.784, 5.358], [10.129, 0.573, 5.535], [8.79, 6.89, 10.162], [3.575, 5.255, 8.287], [0.416, 9.106, 6.959], [4.046, 2.949, 13.809], [7.108, 8.424, 6.538], [9.518, 2.62, 14.555], [5.492, 5.781, 6.172], [1.964, 9.177, 6.409], [4.404, 7.885, 9.43], [2.634, 10.095, 12.463], [1.657, 3.068, 8.174], [7.347, 8.009, 8.098], [1.314, 2.16, 11.044], [5.765, 6.189, 11.02], [6.373, 9.893, 6.379], [1.859, 7.788, 13.429], [1.212, 3.07, 9.722], [8.102, 8.213, 9.593], [0.985, 2.749, 5.16], [1.237, 5.369, 5.287], [7.213, 1.986, 10.473], [6.233, 7.219, 5.906], [6.572, 4.59, 5.846], [0.334, 4.105, 5.857], [1.499, 3.297, 14.852], [1.33, 9.678, 15.428], [2.324, 8.117, 22.019], [0.561, 3.184, 23.835], [4.072, 7.004, 22.306], [5.818, 5.597, 21.82], [0.621, 1.456, 20.062], [4.062, 1.47, 20.208], [7.577, 0.377, 23.771], [5.795, 0.058, 19.686], [4.068, 3.188, 23.833], [0.567, 0.375, 23.777], [4.066, 1.753, 22.308], [9.142, 1.321, 18.215], [0.572, 7.001, 22.313], [9.304, 5.273, 19.72], [7.564, 3.186, 23.83], [6.12, 6.976, 14.078], [4.105, 4.203, 19.866], [0.583, 9.415, 19.79], [7.503, 7.124, 16.397], [9.315, 4.336, 23.408], [7.575, 9.425, 19.869], [5.817, 5.335, 19.677], [2.311, 0.34, 21.823], [9.282, 10.486, 19.706], [5.575, 6.574, 18.043], [7.511, 2.662, 18.377], [2.314, 4.336, 23.408], [2.38, 0.06, 19.758], [5.816, 2.868, 22.013], [0.553, 7.862, 18.396], [4.065, 5.627, 23.774], [0.562, 1.75, 22.306], [4.079, 8.436, 23.834], [7.504, 7.956, 18.339], [0.524, 6.725, 20.158], [5.818, 4.337, 23.402], [7.572, 8.436, 23.832], [5.823, 8.12, 22.011], [4.016, 7.923, 18.364], [9.362, 3.894, 17.967], [9.316, 5.596, 21.827], [2.268, 5.243, 19.744], [5.8, 1.465, 18.25], [9.326, 9.589, 23.404], [9.326, 8.118, 22.019], [7.586, 4.161, 19.863], [0.47, 4.18, 19.996], [7.592, 9.599, 15.041], [0.577, 8.433, 23.84], [9.393, 6.599, 18.186], [4.157, 2.803, 18.379], [0.458, 2.684, 18.449], [7.568, 1.752, 22.302], [5.825, 9.586, 23.403], [7.495, 6.734, 20.022], [4.004, 9.381, 19.858], [5.82, 0.344, 21.82], [7.564, 5.629, 23.78], [7.572, 7.003, 22.307], [4.069, 0.377, 23.776], [2.314, 2.864, 22.023], [9.321, 0.343, 21.816], [2.309, 5.592, 21.824], [10.33, 4.956, 13.691], [7.503, 4.466, 14.882], [5.793, 9.091, 18.128], [2.262, 9.295, 17.867], [0.566, 5.625, 23.785], [2.324, 9.586, 23.408], [7.541, 1.467, 20.15], [9.315, 2.871, 22.014], [0.606, 2.72, 12.378], [4.124, 6.742, 20.141], [3.543, 7.583, 16.005], [2.862, 1.154, 18.106], [9.264, 9.139, 17.94], [5.469, 5.576, 15.8], [2.297, 6.694, 18.353], [9.25, 0.278, 15.944], [5.919, 4.008, 18.011], [2.195, 3.703, 18.305], [8.876, 7.219, 14.074], [3.975, 3.557, 16.39], [7.618, 2.157, 16.161], [2.132, 0.245, 16.652], [0.748, 1.356, 16.832], [9.521, 5.73, 15.82], [4.727, 8.71, 11.904], [3.092, 2.65, 15.203], [2.881, 2.231, 11.426], [7.407, 7.928, 14.744], [2.006, 8.018, 15.228], [8.469, 5.869, 12.167]]}, "structure_after_r2SCAN": {"cell_angstrom": [10.5, 10.5, 29.0], "elements": "Si O Si O O O O O O Si O O Si O O O Si O O O Si O O O Si O O O O O Si O Si Si Si Si Si Si O O O O O Si Si O O O Si O O Si O Si Si O O Si O Si O O O O Si O O O O O Si O O O O Hf O O O O Hf O O Hf O Hf Hf O O O O O Hf O Hf O Hf O Hf Hf Hf O Hf O Hf O Hf O Hf O O Hf O O Hf O Hf O O O O O O Hf Hf Hf Hf O O O O Hf O O O O O O O O O Hf O O O O O O O La O La O O O O O Ge O La O Ge O Ge Ge La", "tags": "1101011001111011100000001111101011110001110010010010100110011011100100011222211212221212111121121112121222112221121122111211122112222222111122121111111111111111111111", "positions_angstrom": [[8.074, 2.002, 11.735], [2.915, 0.799, 14.997], [9.562, 9.841, 6.447], [0.453, 7.021, 15.84], [8.583, 8.67, 5.839], [8.842, 3.393, 11.628], [0.163, 9.066, 11.895], [3.155, 3.699, 8.003], [9.185, 4.072, 5.743], [5.045, 4.747, 10.512], [0.705, 0.659, 10.46], [9.215, 9.446, 9.717], [5.581, 7.744, 10.668], [2.905, 9.26, 7.735], [2.194, 8.278, 10.375], [5.701, 3.78, 9.404], [3.3, 8.918, 9.293], [1.441, 1.63, 7.438], [7.373, 2.01, 5.922], [2.531, 6.176, 7.452], [7.741, 3.559, 6.374], [5.068, 5.57, 7.732], [2.299, 7.861, 5.512], [6.284, 1.317, 8.194], [9.972, 10.196, 10.936], [8.971, 0.628, 11.814], [7.096, 8.28, 10.597], [5.021, 3.742, 11.76], [4.845, 0.956, 12.205], [8.574, 0.166, 7.464], [4.122, 10.123, 11.629], [7.752, 3.458, 8.029], [1.736, 8.636, 11.948], [6.753, 2.626, 9.027], [4.145, 2.426, 12.148], [7.651, 2.73, 14.487], [7.122, 0.737, 6.937], [2.515, 6.272, 5.835], [0.587, 4.054, 7.458], [3.835, 10.274, 10.02], [7.178, 2.0, 13.114], [3.635, 5.306, 9.911], [2.121, 0.061, 5.534], [1.067, 1.28, 5.869], [0.127, 3.333, 13.597], [4.037, 5.784, 5.358], [10.129, 0.573, 5.535], [9.089, 6.795, 9.745], [3.575, 5.255, 8.287], [0.416, 9.106, 6.959], [3.646, 3.033, 13.539], [7.108, 8.424, 6.538], [9.33, 2.637, 14.368], [5.492, 5.781, 6.172], [1.964, 9.177, 6.409], [4.603, 7.904, 9.357], [2.689, 9.894, 12.366], [1.657, 3.068, 8.174], [7.347, 8.009, 8.098], [1.345, 2.074, 10.935], [5.848, 6.114, 10.926], [6.373, 9.893, 6.379], [1.864, 7.49, 13.125], [1.113, 3.079, 9.696], [8.268, 8.123, 9.462], [0.985, 2.749, 5.16], [1.237, 5.369, 5.287], [7.205, 1.904, 10.384], [6.233, 7.219, 5.906], [6.572, 4.59, 5.846], [0.334, 4.105, 5.857], [1.21, 3.286, 14.833], [1.144, 9.396, 14.986], [2.009, 7.796, 21.581], [0.246, 2.862, 23.396], [3.757, 6.682, 21.868], [5.503, 5.276, 21.382], [0.332, 1.16, 19.614], [3.739, 1.166, 19.78], [7.262, 0.056, 23.333], [5.481, -0.25, 19.251], [3.753, 2.866, 23.394], [0.252, 0.053, 23.339], [3.751, 1.431, 21.869], [8.86, 1.069, 17.819], [0.257, 6.679, 21.874], [8.987, 4.998, 19.288], [7.249, 2.865, 23.392], [5.629, 6.844, 13.804], [3.801, 3.915, 19.48], [0.273, 9.114, 19.385], [7.234, 6.947, 15.963], [9.0, 4.015, 22.969], [7.272, 9.128, 19.433], [5.518, 5.046, 19.266], [1.996, 0.019, 21.384], [8.983, 10.197, 19.274], [5.314, 6.308, 17.639], [7.212, 2.386, 17.997], [1.999, 4.014, 22.969], [2.072, -0.225, 19.301], [5.501, 2.547, 21.574], [0.258, 7.587, 17.994], [3.75, 5.306, 23.335], [0.247, 1.429, 21.867], [3.764, 8.114, 23.396], [7.189, 7.675, 17.924], [0.204, 6.415, 19.731], [5.502, 4.016, 22.963], [7.257, 8.115, 23.394], [5.508, 7.799, 21.572], [3.714, 7.629, 17.944], [9.037, 3.662, 17.533], [9.0, 5.275, 21.388], [1.958, 4.922, 19.319], [5.522, 1.173, 17.844], [9.01, 9.267, 22.965], [9.011, 7.797, 21.581], [7.301, 3.864, 19.49], [0.141, 3.877, 19.566], [7.349, 9.359, 14.526], [0.262, 8.112, 23.401], [9.074, 6.358, 17.767], [3.89, 2.507, 18.016], [0.114, 2.421, 18.023], [7.253, 1.431, 21.863], [5.51, 9.264, 22.964], [7.195, 6.436, 19.606], [3.681, 9.083, 19.43], [5.505, 0.022, 21.382], [7.248, 5.308, 23.341], [7.257, 6.682, 21.868], [3.754, 0.056, 23.338], [1.998, 2.543, 21.584], [9.006, 0.022, 21.378], [1.994, 5.271, 21.386], [10.311, 4.884, 13.373], [7.187, 4.257, 14.647], [5.481, 8.819, 17.701], [1.921, 9.01, 17.453], [0.251, 5.304, 23.346], [2.009, 9.264, 22.97], [7.241, 1.153, 19.731], [9.0, 2.549, 21.576], [0.753, 2.477, 12.382], [3.821, 6.436, 19.709], [3.298, 7.324, 15.74], [2.702, 0.802, 17.625], [8.965, 8.894, 17.499], [5.114, 5.349, 15.4], [1.984, 6.387, 17.95], [8.953, -0.012, 15.56], [5.639, 3.719, 17.658], [1.899, 3.35, 17.925], [8.462, 6.906, 13.586], [3.746, 3.32, 16.104], [7.361, 1.88, 15.825], [1.884, -0.009, 16.205], [0.472, 1.032, 16.463], [9.182, 5.513, 15.46], [4.941, 8.717, 11.81], [2.772, 2.519, 14.934], [2.947, 2.16, 11.103], [7.047, 7.69, 14.296], [1.792, 7.735, 14.913], [8.766, 5.674, 11.665]]}, "run_times": ["melt and quench of 2 cells with the learned potential PET-MAD, 64 runs (166 atoms): 2,904 to 7,029 s each on 4 vCPUs (AMD EPYC, Intel Xeon).", "r²SCAN relaxation, 128 runs (166 atoms): 100 to 1,535 s each on 16 vCPUs (AMD EPYC, Intel Xeon).", "HSE06 single point, 4 runs (166 atoms): 404 to 807 s each on 16 vCPUs (AMD EPYC, Intel Xeon)."]}